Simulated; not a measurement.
{"material": "amorphous SiO₂/largely crystalline HfO₂ with an oxide layer of 50% Dy and 50% Gd, at 3.6×10¹⁴ cations/cm²", "family": "thinner and thicker dipole layers between amorphous silica and largely crystalline hafnia", "design": {"dopant": "Dy", "codopant": "Gd", "share": 50, "cations": 4}, "added_cations_1e14_per_cm2": {"Dy": 1.81, "Gd": 1.81}, "method": "Learned potentials made this structure. NEP89 quenched the two films, and PET-MAD relaxed them, and then, with every mass set to 25 u, melted the middle of the stack at 5000 K, held it at 3200 K for 4.5 ps, cooled it to 1400 K in 9 ps and then to 100 K, and relaxed it. r²SCAN in VASP at 420 eV (PAW, Γ point, dipole correction) then relaxed it for up to 12 steps, towards 0.12 eV/Å. Atoms tagged 0 stayed where the potentials put them, and those tagged 2 moved as one body. A threshold shift is the vacuum step of a blank, which is the same stack with a layer of HfO₂, less this stack's. The learned potential is poor for open 4f shells, so it melted Y in place of Dy, and only the DFT relaxation tells the two apart. There Dy is trivalent, with its 4f electrons held in the core, so their levels are left out of the gap. The learned potential is poor for open 4f shells, so it melted Y in place of Gd, and only the DFT relaxation tells the two apart. There Gd is trivalent, with its 4f electrons held in the core, so their levels are left out of the gap. Our DFT code has no PAW file of Eu, Gd or Yb with 4f in the core, so VASP calculated these cells. The undoped ones are our DFT code's. The blank's layer has as many cations as this one. What HSE06 adds to the blank is taken from a blank with eight. No cell was tested for whether bonds still join the silica to the hafnia.", "check_against_measurements": "At this dose the method failed its check. With La, Al and Y, mean shifts from the blank were 0.165 V off, where predicting no shift gives 0.166, though the three came out in the measured order. From the stack with no layer, which wasn't the check's zero, they were 0.05 V off. The measured values were interpolated or scaled from other doses, and the other elements and quantities are unchecked at this one. Measured with Dy alone, in other stacks: about −0.25 V from a 1 nm cap, of which an unknown share reached the interface (Van Elshocht et al., Journal of Vacuum Science and Technology B 27, 209, 2009). Measured with Gd alone, in other stacks: about −0.35 V from a cap of unknown dose, though +0.11 V without the gate's silicon overlayer (Caraveo-Frescas et al., Applied Physics Letters, 2012).", "limits": "There is no silicon channel, gate metal or fixed charge, and the layer was put at the interface by hand. The potentials have no explicit long-range electrostatics. PET-MAD's energies favour large dipoles more than r²SCAN's do, so it probably exaggerates differences between layers. The slab's free faces can set its gap. The melt's height is fixed by an assumed volume for each oxide, which the added thickness mostly repeats.", "note": "This is one small glass. Its step scatters from glass to glass by 0.6 to 1.2 V, depending on the layer, so only the mean of many is a prediction. A state's shares are of its weight inside VASP's PAW spheres, and another division would give other shares.", "caution": "Some of these results are doubtful; see the notes after them.", "zero_of_the_shifts": "The blank only adds HfO₂ to HfO₂, which should shift nothing, yet its vacuum step lies 0.21 ± 0.05 V from that of the stack with no layer, for an unknown cause. So the zero of these shifts is unsure by about that much, and those from the blank were mostly more negative than the measured ones.", "threshold_shift_of_all_cells_V": {"mean": -0.305, "standard_error": 0.072, "cells": 127, "mean_from_the_stack_with_no_layer": -0.09}, "r2SCAN": {"vacuum_step_hafnia_less_silica_eV": 0.302, "slab_gap_eV": 4.388, "highest_filled_state_shares": {"Si": 0.0, "O": 0.91, "Hf": 0.09, "Dy": 0.0, "Gd": 0.0}, "lowest_empty_state_shares": {"Si": 0.0, "O": 0.13, "Hf": 0.83, "Dy": 0.01, "Gd": 0.03}, "threshold_shift_V": -0.801, "largest_force_left_eV_per_angstrom": 0.136, "dopants": {"Dy": {"effective_coordination_number": 5.05, "oxygen_bond_angstrom": 2.237, "share_of_its_oxygens_on_Si": 0.8, "share_of_its_oxygens_on_Hf": 0.3}, "Gd": {"effective_coordination_number": 5.08, "oxygen_bond_angstrom": 2.287, "share_of_its_oxygens_on_Si": 0.55, "share_of_its_oxygens_on_Hf": 0.55}}, "Si_O_Si_bridges": 39, "oxygens_on_one_Si": 18, "O_O_bonds": 0}, "structure_from_the_learned_potentials": {"cell_angstrom": [10.5, 10.5, 29.0], "elements": "Si O O Si Si Si Si O O Si Si O Si O O O O O O Si O O Si O O O O Si O Si O Si O O O O O O Si O O O Si O Si O Si Si O Si O Si Si O O Si O O O O O O O Si O Si O O O O O O O O O O Hf O O O O O O Hf Hf O Hf Hf Hf Hf O Hf O O Hf Hf Hf O O O O O O Hf Hf O O O O O O O Hf O O Hf O O O O O Hf O Hf O O O O O O O Hf O Hf O Hf Hf O O O Hf O Hf Hf Dy Gd O O O Dy O O Gd O", "tags": "1110011111001010100011011001101010001010101110000111001010011011011101011112112112111111121112112111212211211121221112212111221212211211211122111111111111", "positions_angstrom": [[0.634, 9.156, 13.487], [3.369, 4.168, 10.723], [3.471, 6.819, 14.298], [3.596, 3.694, 6.687], [5.059, 10.08, 8.507], [9.167, 3.672, 14.649], [3.247, 0.228, 13.807], [0.387, 9.672, 11.912], [10.497, 1.866, 11.302], [0.046, 8.537, 17.212], [6.963, 6.134, 8.274], [6.933, 4.547, 8.565], [9.932, 0.354, 11.245], [4.485, 0.013, 5.296], [3.135, 1.837, 13.937], [4.47, 0.942, 7.811], [3.452, 10.357, 12.252], [0.477, 1.61, 7.954], [4.698, 9.013, 7.359], [1.615, 8.083, 7.146], [4.834, 3.977, 13.441], [10.331, 6.027, 9.363], [4.222, 6.594, 6.64], [0.488, 4.436, 11.459], [8.507, 3.622, 10.631], [10.227, 4.294, 7.296], [6.672, 10.283, 8.673], [7.088, 10.291, 12.504], [1.892, 9.93, 14.191], [5.058, 1.201, 6.293], [9.333, 3.38, 13.09], [3.952, 9.093, 5.895], [9.914, 10.343, 9.728], [4.401, 7.62, 5.359], [2.312, 8.982, 5.936], [0.42, 6.954, 7.073], [0.805, 7.56, 13.3], [8.428, 6.353, 7.572], [4.287, 3.163, 9.762], [5.656, 6.439, 7.382], [8.555, 6.903, 11.692], [4.059, 3.789, 8.234], [4.448, 0.433, 11.121], [3.798, 1.712, 10.349], [7.353, 3.333, 9.521], [4.502, 2.638, 5.843], [7.608, 0.792, 7.774], [0.862, 3.185, 7.771], [8.03, 2.126, 8.646], [7.049, 7.274, 11.275], [1.114, 7.474, 16.511], [1.768, 4.723, 10.445], [9.959, 5.845, 7.812], [2.048, 3.235, 6.671], [8.469, 0.397, 11.88], [10.395, 0.1, 8.208], [6.904, 7.08, 9.62], [1.39, 3.783, 9.198], [3.802, 5.15, 6.038], [4.487, 9.777, 9.97], [7.243, 0.008, 14.137], [8.996, 0.065, 7.345], [3.853, 3.737, 15.672], [3.422, 3.414, 14.117], [0.916, 9.347, 7.947], [9.803, 3.326, 11.569], [5.87, 3.053, 10.154], [6.839, 8.824, 11.871], [6.688, 1.162, 6.458], [2.117, 6.249, 10.884], [2.917, 7.122, 7.555], [5.848, 6.426, 11.917], [3.455, 10.488, 19.564], [1.317, 3.507, 19.114], [8.877, 10.121, 19.178], [6.574, 0.267, 23.704], [5.871, 4.472, 15.166], [5.911, 4.634, 17.177], [8.504, 6.043, 22.063], [4.141, 7.037, 17.67], [4.456, 10.223, 14.791], [9.768, 4.003, 21.322], [3.784, 1.392, 17.079], [7.015, 10.167, 18.914], [7.838, 6.46, 16.63], [6.433, 3.945, 19.469], [1.936, 0.418, 17.755], [5.465, 5.695, 18.895], [10.452, 2.332, 20.292], [5.102, 5.844, 22.573], [8.935, 7.533, 20.003], [5.455, 2.296, 20.622], [0.634, 8.429, 18.746], [3.414, 9.435, 22.531], [4.232, 8.831, 18.832], [10.115, 5.985, 20.741], [7.441, 7.622, 21.357], [3.824, 2.659, 19.423], [7.544, 0.334, 16.897], [2.942, 9.254, 17.243], [6.486, 4.845, 23.547], [6.207, 6.558, 15.395], [0.206, 7.544, 21.827], [5.334, 9.886, 22.513], [1.993, 6.65, 18.285], [5.999, 8.634, 19.873], [7.248, 2.71, 21.614], [5.93, 6.207, 20.785], [6.378, 2.556, 15.967], [3.004, 7.635, 19.95], [1.826, 2.506, 21.448], [6.876, 6.904, 18.176], [2.578, 0.578, 21.276], [5.9, 7.914, 22.683], [8.598, 4.736, 17.341], [5.502, 0.766, 16.282], [3.439, 5.083, 18.92], [6.22, 0.299, 20.896], [4.46, 4.13, 21.55], [6.236, 1.546, 18.675], [3.348, 6.575, 23.075], [2.719, 4.05, 20.639], [1.895, 5.026, 16.916], [8.87, 0.28, 15.475], [8.383, 9.301, 21.974], [9.727, 0.835, 21.418], [1.403, 2.318, 16.979], [8.739, 2.43, 23.653], [9.81, 9.541, 14.256], [1.675, 5.669, 21.041], [4.294, 1.321, 22.1], [7.311, 3.142, 17.885], [9.167, 2.229, 15.408], [8.016, 0.959, 22.534], [0.181, 5.747, 18.71], [10.018, 9.307, 20.635], [8.14, 4.086, 22.748], [0.161, 10.136, 16.777], [1.058, 0.756, 19.513], [9.273, 2.701, 18.617], [2.298, 7.702, 21.831], [1.293, 9.633, 21.579], [3.064, 3.334, 17.592], [0.057, 4.034, 17.51], [1.471, 6.01, 14.827], [4.486, 8.017, 15.718], [5.574, 9.509, 17.366], [9.078, 8.032, 16.701], [7.828, 4.582, 14.803], [0.02, 7.192, 11.112], [10.354, 4.52, 15.364], [2.312, 4.395, 13.54], [3.908, 5.861, 12.342], [5.856, 0.702, 11.891]]}, "structure_after_r2SCAN": {"cell_angstrom": [10.5, 10.5, 29.0], "elements": "Si O O Si Si Si Si O O Si Si O Si O O O O O O Si O O Si O O O O Si O Si O Si O O O O O O Si O O O Si O Si O Si Si O Si O Si Si O O Si O O O O O O O Si O Si O O O O O O O O O O Hf O O O O O O Hf Hf O Hf Hf Hf Hf O Hf O O Hf Hf Hf O O O O O O Hf Hf O O O O O O O Hf O O Hf O O O O O Hf O Hf O O O O O O O Hf O Hf O Hf Hf O O O Hf O Hf Hf Dy Gd O O O Dy O O Gd O", "tags": "1110011111001010100011011001101010001010101110000111001010011011011101011112112112111111121112112111212211211121221112212111221212211211211122111111111111", "positions_angstrom": [[0.293, 9.046, 13.577], [3.28, 4.192, 10.733], [2.998, 6.654, 14.443], [3.596, 3.694, 6.687], [5.059, 10.08, 8.507], [8.632, 3.497, 14.641], [2.938, 0.15, 13.788], [0.086, 9.537, 11.985], [10.378, 1.777, 11.393], [-0.532, 8.483, 17.304], [6.963, 6.134, 8.274], [6.933, 4.547, 8.565], [9.775, 0.284, 11.255], [4.485, 0.013, 5.296], [2.654, 1.736, 13.911], [4.47, 0.942, 7.811], [3.269, 10.341, 12.233], [0.477, 1.61, 7.954], [4.698, 9.013, 7.359], [1.615, 8.083, 7.146], [4.359, 3.886, 13.558], [10.303, 6.008, 9.37], [4.222, 6.594, 6.64], [0.317, 4.358, 11.41], [8.385, 3.548, 10.693], [10.227, 4.294, 7.296], [6.672, 10.283, 8.673], [6.911, 10.235, 12.426], [1.672, 9.709, 14.144], [5.058, 1.201, 6.293], [9.21, 3.287, 13.157], [3.952, 9.093, 5.895], [9.918, 10.336, 9.724], [4.401, 7.62, 5.359], [2.312, 8.982, 5.936], [0.42, 6.954, 7.073], [0.388, 7.438, 13.416], [8.428, 6.353, 7.572], [4.207, 3.177, 9.777], [5.656, 6.439, 7.382], [8.332, 6.762, 11.745], [4.059, 3.789, 8.234], [4.279, 0.426, 11.108], [3.672, 1.73, 10.342], [7.294, 3.31, 9.522], [4.502, 2.638, 5.843], [7.608, 0.792, 7.774], [0.862, 3.185, 7.771], [8.03, 2.126, 8.646], [6.861, 7.208, 11.273], [0.493, 7.371, 16.612], [1.642, 4.698, 10.485], [9.959, 5.845, 7.812], [2.048, 3.235, 6.671], [8.265, 0.361, 11.762], [10.395, 0.1, 8.208], [6.845, 7.064, 9.612], [1.39, 3.783, 9.198], [3.802, 5.15, 6.038], [4.394, 9.79, 9.937], [7.025, -0.128, 14.042], [8.996, 0.065, 7.345], [3.22, 3.629, 15.699], [2.902, 3.318, 14.131], [0.916, 9.347, 7.947], [9.667, 3.234, 11.638], [5.797, 3.024, 10.12], [6.681, 8.774, 11.784], [6.688, 1.162, 6.458], [1.93, 6.216, 10.995], [2.917, 7.122, 7.555], [5.583, 6.43, 11.853], [2.716, 10.384, 19.659], [0.5, 3.464, 19.229], [8.168, 10.006, 19.245], [5.772, 0.159, 23.766], [5.354, 4.305, 15.314], [4.968, 4.392, 17.343], [7.702, 5.936, 22.125], [3.423, 6.956, 17.787], [4.096, 10.21, 14.863], [8.966, 3.895, 21.384], [3.135, 1.353, 17.154], [6.305, 10.05, 19.008], [7.279, 6.468, 16.845], [5.685, 3.855, 19.612], [1.339, 0.407, 17.887], [4.691, 5.571, 18.986], [9.686, 2.233, 20.373], [4.3, 5.736, 22.635], [8.145, 7.419, 20.073], [4.652, 2.193, 20.709], [-0.066, 8.273, 18.865], [2.613, 9.327, 22.593], [3.487, 8.72, 18.944], [9.307, 5.874, 20.814], [6.639, 7.514, 21.419], [3.045, 2.558, 19.489], [6.903, 0.143, 16.919], [2.304, 9.231, 17.329], [5.684, 4.737, 23.609], [5.743, 6.37, 15.578], [-0.596, 7.437, 21.889], [4.532, 9.778, 22.575], [1.222, 6.492, 18.422], [5.271, 8.518, 19.953], [6.446, 2.602, 21.676], [5.14, 6.099, 20.865], [5.81, 2.446, 16.129], [2.262, 7.523, 20.047], [1.024, 2.399, 21.51], [6.156, 6.737, 18.3], [1.776, 0.471, 21.338], [5.098, 7.806, 22.745], [7.776, 4.593, 17.258], [4.891, 0.71, 16.494], [2.676, 4.995, 19.038], [5.418, 0.191, 20.958], [3.658, 4.023, 21.612], [5.535, 1.425, 18.72], [2.546, 6.467, 23.137], [1.913, 3.936, 20.706], [1.207, 4.922, 17.019], [8.345, 0.129, 15.569], [7.581, 9.193, 22.037], [8.925, 0.727, 21.48], [0.773, 2.28, 17.103], [7.937, 2.323, 23.715], [9.554, 9.564, 14.39], [0.873, 5.562, 21.103], [3.493, 1.213, 22.162], [6.572, 3.074, 18.049], [8.669, 2.067, 15.442], [7.214, 0.852, 22.596], [-0.66, 5.643, 18.717], [9.222, 9.191, 20.74], [7.338, 3.978, 22.81], [-0.376, 10.081, 16.926], [0.341, 0.703, 19.599], [8.524, 2.642, 18.684], [1.496, 7.594, 21.893], [0.491, 9.526, 21.641], [2.452, 3.311, 17.616], [-0.666, 3.899, 17.564], [0.954, 5.838, 14.911], [3.892, 7.953, 15.86], [4.887, 9.427, 17.535], [8.47, 8.085, 16.766], [7.17, 4.165, 14.555], [-0.2, 7.09, 11.195], [9.672, 4.47, 15.464], [1.799, 4.299, 13.553], [3.665, 5.844, 12.466], [5.684, 0.675, 11.866]]}, "notes_on_the_results": {"known_limit": "Where our DFT code holds a lanthanide's 4f shell in the core, it uses pslibrary's PAW files with an added f projector. That projector was set by agreement with VASP, so a repeat in VASP isn't wholly independent. "}, "run_times": ["melt and quench of 2 cells with the learned potential PET-MAD, 64 runs (154 atoms): 1,922 to 4,210 s each on 4 vCPUs (AMD EPYC, Intel Xeon).", "r²SCAN relaxation in VASP, 128 runs (154 atoms): 624 to 10,352 s each on 16 vCPUs (AMD EPYC, Intel Xeon).", "HSE06 single point in VASP, 4 runs (154 atoms): 999 to 1,909 s each on 16 vCPUs (AMD EPYC, Intel Xeon)."]}